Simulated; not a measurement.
{"formula": "Na3Sr3GaP4", "space_group": "P6_3mc", "property": "second-order optical susceptibility", "method": {"name": "r²SCAN perturbation theory to third order, for the electrons at low frequency with the ions held, on the structure from r²SCAN+rVV10", "program": "The DFT code, with our own scripts for the figures over directions", "known_error": "In our tests on CdTe, ZnGeP₂, GaAs and ZnO, whose gaps in r²SCAN are under 1.5 eV, the largest entries were 1.2, 1.2, 1.35 and 3.2 times those measured with infrared light (ZnO's by Zu et al., arXiv:2304.14532), and a smaller entry was far rougher."}, "notes": ["The response has local fields but no excitons, and keeps r²SCAN's own gap, which is about 1.1 eV on its k-mesh, though a mesh can miss the band edges.", "d is half of χ⁽²⁾, in Voigt's notation with x along a and z along c. Symmetry, and Kleinman's at low frequency, gives the entries that aren't listed, and all change sign in the inverted crystal.", "A powder's d is Kurtz and Perry's root mean square over orientations, which ignores phase matching. The largest d is a size, without its sign."], "caution": "The crystal's structure or ground state is in some doubt; see the notes after the results.", "values": {"powder_d_pm_per_V": 13.0, "largest_d_with_pump_and_harmonic_polarised_alike_pm_per_V": 19.9, "light_polarised_for_that_d": "along c", "d_pm_per_V": {"d33": 19.9, "d31": -12.9}, "refractive_indices_for_light_polarised": {"across c": 2.539, "along c": 2.649}, "miller_ratio_pm_per_V": 0.073}, "structure": {"cell": {"a": 9.335, "c": 7.356}, "sites": [["Na", "6c", 0.1342, 0.8658, 0], ["Sr", "6c", 0.4775, 0.5225, 0.3311], ["Ga", "2b", "1/3", "2/3", 0.7061], ["P", "2b", "1/3", "2/3", 0.0445], ["P", "6c", 0.1904, 0.8096, 0.6117]], "relaxed_in": "r²SCAN+rVV10", "starting_structure": "a measured one from the Crystallography Open Database"}, "ground_state": {"method": "r²SCAN+rVV10", "program": "dft", "energy_above_hull_meV_per_atom": 0, "magnetic_order": "none"}, "notes_on_the_results": {"notes": ["Miller's ratio is the powder's d over the cube of the mean linear susceptibility. The run bounds its own numerical error at 0.05 pm/V in an entry of d.", "The remaining notes are on the crystal's structure and ground state.", "At its size, the gap in r²SCAN+rVV10 is typically 20 to 40% too narrow, by our tests, and can be under half the real one."]}, "run_times": {"this_property": ["r²SCAN DFPT Raman tensors and χ⁽²⁾ with their ground state (22 atoms, 3×3×3 k-mesh, 175-point k-mesh for the density and further k-points of its own for the field's response): 13 min on 16 vCPUs (AMD EPYC)."]}}